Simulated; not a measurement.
{"material": "amorphous SiO₂/largely crystalline HfO₂ with an oxide layer of 75% Zr and 25% La", "family": "dipole layers between amorphous silica and largely crystalline hafnia", "design": {"dopant": "La", "codopant": "Zr", "share": 75}, "added_cations_1e14_per_cm2": {"La": 1.81, "Zr": 5.44}, "method": "Learned potentials made this structure. NEP89 quenched the two films, and PET-MAD relaxed them, and then, with every mass set to 25 u, melted the middle of the stack at 5000 K, held it at 3200 K for 4.5 ps, cooled it to 1400 K in 9 ps and then to 100 K, and relaxed it. r²SCAN at 500 eV (PAW, Γ point, dipole correction) then relaxed it for up to 12 steps, towards 0.12 eV/Å. Atoms tagged 0 stayed where the potentials put them, and those tagged 2 moved as one body. The undoped stacks' and crystalline oxides' values were calculated beforehand in the DFT code, with the same PAW files. A threshold shift is the vacuum step of a blank, which is the same stack with a layer of HfO₂, less this stack's.", "check_against_measurements": "This method missed its check: for six elements, differences between mean shifts were 0.32 V off, where 0.25 was allowed and predicting no change gives 0.44. That supports a large change's direction, and not its size. The other quantities are unchecked. No measured shift was compared for Zr.", "limits": "There is no silicon channel, gate metal or fixed charge, and the layer was put at the interface by hand. The potentials have no explicit long-range electrostatics. PET-MAD's energies favour large dipoles more than r²SCAN's do, so it probably exaggerates differences between layers. The slab's free faces can set its gap. The melt's height is fixed by an assumed volume for each oxide, which the added thickness mostly repeats.", "note": "This is one small glass. Its step scatters from glass to glass by 0.6 to 1.2 V, depending on the layer, so only the mean of many is a prediction. A state's shares are as the DFT code divides it among the atoms, and another division would give other shares.", "zero_of_the_shifts": "The blank only adds HfO₂ to HfO₂, which should shift nothing, yet its vacuum step lies 0.26 ± 0.05 V from that of the stack with no layer, for an unknown cause. So the zero of these shifts is unsure by about that much, and those from the blank were mostly more negative than the measured ones. This layer's mean shift is negative from the blank and positive from the stack with no layer, so the calculation doesn't show which way it moves a threshold.", "threshold_shift_of_all_cells_V": {"mean": -0.254, "standard_error": 0.067, "cells": 128, "mean_from_the_stack_with_no_layer": 0.01}, "r2SCAN": {"vacuum_step_hafnia_less_silica_eV": -0.509, "slab_gap_eV": 3.787, "highest_filled_state_shares": {"O": 0.95, "Si": 0.0, "Hf": 0.05, "Zr": 0.0, "La": 0.0}, "lowest_empty_state_shares": {"O": 0.32, "Si": 0.01, "Hf": 0.06, "Zr": 0.6, "La": 0.0}, "threshold_shift_V": -0.459, "largest_force_left_eV_per_angstrom": 0.069, "dopants": {"La": {"effective_coordination_number": 6.13, "oxygen_bond_angstrom": 2.464, "share_of_its_oxygens_on_Si": 0.27, "share_of_its_oxygens_on_Hf": 0.73}, "Zr": {"effective_coordination_number": 4.87, "oxygen_bond_angstrom": 2.067, "share_of_its_oxygens_on_Si": 0.35, "share_of_its_oxygens_on_Hf": 0.62}}, "Si_O_Si_bridges": 43, "oxygens_on_one_Si": 10, "O_O_bonds": 0}, "structure_from_the_learned_potentials": {"cell_angstrom": [10.5, 10.5, 30.0], "elements": "O O O Si O O Si O O Si Si Si O O Si Si O Si O Si O Si Si Si O O Si O Si O O O Si Si O O Si O O Si O O Si O O O O O O O O O O Si O Si Si O O Si O O O O O O O O Si O O O O Hf Hf O O O O O O O O Hf Hf O O Hf O O O Hf O O O O Hf Hf O O O O Hf O Hf O O O Hf O Hf Hf O O O O O Hf Hf Hf O O O Hf Hf O O Hf O Hf O O O Hf O Hf O O O O Hf O Hf O Zr O Zr O O La O O Zr O O Zr O O Zr O Zr O La O O O O", "tags": "01101111001111000100001000001101110101111011110100001100111001111000101021211221222121121211111111222211122221221211122112212211122222112112221111111111111111111111111", "positions_angstrom": [[9.99, 1.163, 5.682], [6.962, 1.09, 11.379], [6.284, 9.259, 15.814], [6.334, 0.602, 7.471], [10.245, 8.077, 9.616], [6.173, 3.786, 12.561], [7.754, 3.649, 12.151], [0.394, 9.266, 11.757], [8.33, 4.993, 8.174], [7.31, 4.896, 9.438], [0.056, 1.68, 9.539], [3.641, 7.685, 9.66], [8.364, 9.532, 10.708], [0.75, 2.856, 10.392], [10.016, 8.405, 8.062], [2.273, 7.023, 7.292], [2.165, 5.665, 6.394], [7.65, 6.505, 11.842], [5.89, 4.426, 8.758], [10.462, 2.546, 6.471], [2.137, 4.033, 8.463], [7.879, 7.685, 6.248], [3.445, 1.634, 11.956], [8.198, 4.75, 6.557], [9.816, 9.944, 7.561], [5.176, 10.099, 6.919], [4.969, 8.501, 7.141], [7.59, 0.715, 6.453], [6.159, 0.595, 12.701], [7.259, 6.281, 10.295], [8.616, 7.689, 7.686], [4.29, 8.225, 13.53], [2.228, 5.409, 12.552], [9.615, 8.6, 10.984], [2.608, 6.528, 8.817], [7.822, 3.786, 10.523], [9.007, 10.452, 6.236], [2.214, 0.541, 11.958], [3.317, 2.485, 10.545], [7.805, 0.434, 10.176], [3.846, 5.596, 13.043], [3.49, 7.952, 6.697], [4.631, 6.983, 12.601], [8.953, 7.487, 11.964], [9.036, 1.417, 9.952], [4.653, 0.536, 12.129], [8.546, 9.016, 5.485], [4.077, 8.57, 16.864], [6.987, 0.029, 8.836], [0.841, 7.789, 7.341], [8.214, 6.169, 5.714], [1.482, 3.083, 6.11], [2.16, 6.722, 18.505], [7.435, 9.281, 14.644], [6.249, 7.796, 6.403], [5.566, 3.624, 7.359], [2.17, 3.59, 10.053], [6.303, 6.747, 12.739], [0.925, 0.308, 9.688], [2.477, 4.132, 6.878], [10.492, 2.224, 8.053], [8.64, 2.593, 12.96], [6.656, 9.644, 13.227], [2.68, 8.94, 10.168], [1.434, 4.371, 13.5], [5.664, 2.043, 7.672], [4.088, 3.887, 6.731], [4.992, 8.235, 8.73], [1.642, 9.977, 10.886], [6.736, 4.058, 6.31], [2.299, 4.865, 11.015], [9.41, 3.754, 6.127], [3.569, 0.422, 22.502], [5.928, 4.958, 17.571], [2.156, 5.679, 22.986], [4.816, 1.931, 20.066], [2.335, 9.56, 20.827], [8.777, 2.181, 24.466], [8.779, 9.176, 24.467], [10.136, 3.732, 19.716], [1.041, 0.43, 22.701], [6.292, 3.931, 22.702], [0.719, 9.18, 24.513], [8.856, 8.116, 20.316], [10.073, 0.429, 24.094], [8.572, 10.424, 14.805], [9.905, 6.45, 19.414], [2.157, 9.179, 22.987], [2.438, 5.371, 20.846], [8.778, 5.681, 24.469], [7.574, 5.966, 16.793], [3.59, 3.552, 20.389], [2.471, 3.651, 18.75], [9.633, 5.767, 15.161], [4.817, 8.839, 19.637], [7.631, 3.969, 18.496], [1.167, 5.206, 19.264], [1.024, 0.469, 20.014], [8.82, 7.424, 22.509], [3.527, 9.177, 24.46], [8.821, 0.425, 22.51], [0.718, 2.18, 24.514], [9.668, 2.861, 17.774], [2.155, 2.029, 20.914], [0.942, 4.45, 15.397], [6.293, 0.432, 22.701], [3.568, 3.926, 22.503], [1.04, 3.929, 22.698], [4.82, 7.429, 24.088], [10.151, 9.547, 20.175], [7.409, 9.18, 22.994], [2.155, 2.18, 22.986], [5.538, 6.779, 18.23], [5.966, 2.18, 24.515], [5.188, 2.924, 17.459], [8.027, 1.823, 17.177], [7.332, 3.699, 15.021], [4.82, 0.428, 24.087], [10.073, 3.929, 24.092], [8.35, 4.134, 20.424], [0.239, 1.396, 18.425], [1.042, 7.429, 22.7], [6.294, 7.431, 22.703], [6.542, 1.998, 18.769], [4.82, 3.929, 24.087], [5.967, 5.679, 24.515], [2.784, 0.531, 18.734], [6.023, 8.742, 17.868], [8.023, 8.111, 18.362], [7.407, 2.18, 22.993], [3.526, 2.178, 24.457], [3.527, 5.681, 24.458], [0.72, 5.678, 24.513], [10.073, 7.428, 24.092], [6.008, 0.17, 18.435], [2.177, 7.705, 16.825], [3.57, 7.425, 22.502], [1.515, 6.84, 12.619], [7.282, 8.998, 20.939], [8.818, 3.928, 22.51], [7.408, 5.68, 22.995], [5.967, 9.182, 24.514], [4.028, 0.024, 20.275], [5.065, 4.621, 19.54], [5.202, 3.437, 14.228], [0.141, 8.03, 16.734], [8.383, 1.961, 14.941], [2.128, 9.064, 15.174], [3.645, 2.621, 13.215], [0.276, 7.872, 14.157], [6.26, 1.549, 14.03], [5.392, 5.081, 15.549], [7.636, 5.706, 14.832], [8.27, 5.194, 12.634], [1.878, 6.256, 15.574], [9.384, 6.7, 17.426], [0.078, 4.826, 17.418], [3.922, 0.912, 15.784], [3.303, 2.06, 17.279], [7.421, 5.837, 20.89], [4.051, 9.536, 15.106], [2.391, 3.278, 16.086], [4.958, 6.776, 20.524], [8.112, 7.812, 14.589], [7.492, 2.352, 20.62], [10.062, 2.822, 15.732], [4.335, 7.115, 10.998]]}, "structure_after_r2SCAN": {"cell_angstrom": [10.5, 10.5, 30.0], "elements": "O O O Si O O Si O O Si Si Si O O Si Si O Si O Si O Si Si Si O O Si O Si O O O Si Si O O Si O O Si O O Si O O O O O O O O O O Si O Si Si O O Si O O O O O O O O Si O O O O Hf Hf O O O O O O O O Hf Hf O O Hf O O O Hf O O O O Hf Hf O O O O Hf O Hf O O O Hf O Hf Hf O O O O O Hf Hf Hf O O O Hf Hf O O Hf O Hf O O O Hf O Hf O O O O Hf O Hf O Zr O Zr O O La O O Zr O O Zr O O Zr O Zr O La O O O O", "tags": "01101111001111000100001000001101110101111011110100001100111001111000101021211221222121121211111111222211122221221211122112212211122222112112221111111111111111111111111", "positions_angstrom": [[9.99, 1.163, 5.682], [6.924, 1.083, 11.338], [6.188, 9.204, 15.704], [6.334, 0.602, 7.471], [10.231, 8.064, 9.611], [6.139, 3.763, 12.487], [7.719, 3.616, 12.099], [0.363, 9.257, 11.739], [8.33, 4.993, 8.174], [7.31, 4.896, 9.438], [0.054, 1.666, 9.536], [3.637, 7.673, 9.648], [8.344, 9.518, 10.71], [0.739, 2.841, 10.392], [10.016, 8.405, 8.062], [2.273, 7.023, 7.292], [2.165, 5.665, 6.394], [7.635, 6.479, 11.818], [5.89, 4.426, 8.758], [10.462, 2.546, 6.471], [2.137, 4.033, 8.463], [7.879, 7.685, 6.248], [3.405, 1.597, 11.884], [8.198, 4.75, 6.557], [9.816, 9.944, 7.561], [5.176, 10.099, 6.919], [4.969, 8.501, 7.141], [7.59, 0.715, 6.453], [6.092, 0.548, 12.623], [7.255, 6.286, 10.268], [8.616, 7.689, 7.686], [4.26, 8.169, 13.446], [2.193, 5.393, 12.484], [9.592, 8.585, 10.974], [2.608, 6.528, 8.817], [7.824, 3.762, 10.477], [9.007, 10.452, 6.236], [2.169, 0.521, 11.933], [3.293, 2.428, 10.464], [7.801, 0.423, 10.172], [3.811, 5.536, 12.99], [3.49, 7.952, 6.697], [4.604, 6.912, 12.55], [8.936, 7.461, 11.942], [9.038, 1.395, 9.951], [4.604, 0.492, 12.018], [8.546, 9.016, 5.485], [3.994, 8.479, 16.751], [6.987, 0.029, 8.836], [0.841, 7.789, 7.341], [8.214, 6.169, 5.714], [1.482, 3.083, 6.11], [2.06, 6.621, 18.389], [7.345, 9.222, 14.548], [6.249, 7.796, 6.403], [5.566, 3.624, 7.359], [2.162, 3.56, 10.031], [6.277, 6.672, 12.71], [0.914, 0.286, 9.661], [2.477, 4.132, 6.878], [10.492, 2.224, 8.053], [8.6, 2.555, 12.895], [6.586, 9.586, 13.12], [2.67, 8.92, 10.161], [1.335, 4.359, 13.368], [5.664, 2.043, 7.672], [4.088, 3.887, 6.731], [4.992, 8.235, 8.73], [1.617, 9.95, 10.864], [6.736, 4.058, 6.31], [2.321, 4.844, 10.959], [9.41, 3.754, 6.127], [3.425, 0.316, 22.311], [5.82, 4.875, 17.425], [2.013, 5.573, 22.796], [4.652, 1.833, 19.841], [2.201, 9.456, 20.63], [8.633, 2.074, 24.276], [8.635, 9.07, 24.277], [10.013, 3.615, 19.563], [0.898, 0.323, 22.511], [6.149, 3.824, 22.511], [0.576, 9.074, 24.323], [8.724, 8.006, 20.146], [9.929, 0.322, 23.903], [8.477, 10.363, 14.708], [9.773, 6.322, 19.27], [2.014, 9.073, 22.797], [2.31, 5.258, 20.678], [8.634, 5.574, 24.278], [7.475, 5.886, 16.673], [3.451, 3.446, 20.216], [2.332, 3.553, 18.577], [9.547, 5.719, 15.062], [4.685, 8.739, 19.471], [7.505, 3.871, 18.326], [1.043, 5.101, 19.111], [0.898, 0.355, 19.832], [8.677, 7.317, 22.319], [3.384, 9.07, 24.269], [8.677, 0.318, 22.32], [0.575, 2.074, 24.324], [9.574, 2.762, 17.632], [2.025, 1.916, 20.721], [0.848, 4.374, 15.268], [6.15, 0.325, 22.511], [3.424, 3.82, 22.313], [0.896, 3.823, 22.508], [4.677, 7.323, 23.898], [10.018, 9.434, 19.999], [7.265, 9.074, 22.804], [2.012, 2.074, 22.796], [5.437, 6.688, 18.073], [5.823, 2.073, 24.324], [5.072, 2.842, 17.251], [7.937, 1.728, 17.036], [7.222, 3.64, 14.952], [4.676, 0.322, 23.897], [9.929, 3.822, 23.902], [8.222, 4.043, 20.247], [0.159, 1.296, 18.218], [0.898, 7.322, 22.51], [6.15, 7.324, 22.513], [6.406, 1.914, 18.591], [4.677, 3.822, 23.897], [5.824, 5.572, 24.325], [2.652, 0.403, 18.544], [5.934, 8.651, 17.752], [7.928, 8.012, 18.191], [7.264, 2.074, 22.803], [3.382, 2.071, 24.267], [3.384, 5.574, 24.268], [0.577, 5.572, 24.323], [9.929, 7.322, 23.902], [5.889, 0.084, 18.283], [2.106, 7.616, 16.728], [3.426, 7.318, 22.312], [1.524, 6.843, 12.525], [7.142, 8.887, 20.742], [8.674, 3.821, 22.32], [7.264, 5.574, 22.805], [5.823, 9.075, 24.324], [3.892, -0.075, 20.092], [4.93, 4.505, 19.365], [5.128, 3.406, 14.148], [0.077, 7.946, 16.632], [8.289, 1.9, 14.849], [2.052, 8.974, 15.07], [3.585, 2.594, 13.124], [0.219, 7.806, 14.09], [6.176, 1.496, 13.948], [5.286, 5.055, 15.416], [7.545, 5.653, 14.725], [8.259, 5.159, 12.572], [1.804, 6.17, 15.474], [9.291, 6.611, 17.278], [-0.012, 4.734, 17.274], [3.8, 0.834, 15.65], [3.173, 1.977, 17.136], [7.281, 5.737, 20.701], [3.971, 9.464, 15.011], [2.304, 3.2, 15.912], [4.812, 6.673, 20.357], [8.026, 7.757, 14.516], [7.334, 2.268, 20.432], [9.97, 2.757, 15.6], [4.346, 7.062, 10.95]]}, "run_times": ["melt and quench of 2 cells with the learned potential PET-MAD, 64 runs (167 atoms): 2,457 to 5,868 s each on 4 vCPUs (AMD EPYC, Intel Xeon).", "r²SCAN relaxation, 128 runs (167 atoms): 83 to 925 s each on 16 vCPUs (AMD EPYC, Intel Xeon).", "HSE06 single point, 4 runs (167 atoms): 431 to 597 s each on 16 vCPUs (AMD EPYC)."]}